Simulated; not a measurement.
{"material": "amorphous Si₆₆Ca₃₄ oxynitride with 52% N", "family": "silicate glasses and oxynitrides", "design": {"base": "Si", "second": "Ca", "second_percent": 34, "third": null, "third_percent": 0, "fourth": null, "fourth_percent": 0, "nitrogen": 52}, "nominal_atomic_percent": {"Ca": 14.67, "N": 29.56, "O": 27.29, "Si": 28.48}, "method": "One cell of this glass, which learned potentials quenched from the melt and DFT then relaxed. One cell's values scatter about the glass's. Springs kept the hot anions from pairing. So fast a quench leaves more disorder than a real glass has, and the composition may really crystallise or unmix. VASP then calculated the cells in r²SCAN+rVV10 at one k-point, without spin. A cell counts as relaxed if no force is over 0.15 eV/Å. A learned potential proposes how the ions follow a strain or a field, and directions in which it slides are pinned. That can leave one cell's modulus a fifth too high. The moduli are Voigt's averages, an upper bound. Neighbours are counted within 1.32 times the cation's usual distance to its three nearest anions, and their means are over the cations. The mean bond length averages each kind of bond's median. The formation energy is from the elements' crystals and molecules, whose runs had their own cutoff and k-meshes, with no correction. The electrons' responses are plain r²SCAN's. The spectrum is of independent electrons on a finer mesh, with the empty bands raised by HSE06's shift. Tauc's line is fitted where α is 30,000 to 200,000 per cm, and no gap is given where it ends well below the cells' lowest transitions. The index is at 633 nm, from ε∞ in a finite field, with that spectrum's dispersion.", "check_against_measurements": {"summary": "Against measurements on dense films and bulk glasses of oxides and oxynitrides, this method's mean error, and its root-mean-square error in a change, were: density 1% low and 5% (45 cases); Young's modulus 18% low and 21% (29 cases); index 1% high and 3% (34 cases); dielectric constant κ 3% low and 37% (76 cases); Tauc gap 13% low and 23% (31 cases, and 1 with no value). Over amorphous materials of all sorts, they were 1% high and 2% for 50 bond lengths, and 1% high and 13% for 53 coordination numbers. No formation energy or thermal conductivity was compared.", "properties": {"density": {"bar": "met", "least_change_taken_as_resolved": "12%"}, "Young's modulus": {"bar": "missed, with an error in a change of 21% (23% among films), against a bar of 11% and 64% for predicting no change", "least_change_taken_as_resolved": "26%"}, "refractive index": {"bar": "missed, with an error in a change of 4.1% among films, against a bar of 3.5% and 19% for predicting no change", "least_change_taken_as_resolved": "7%"}, "dielectric constant κ": {"bar": "missed, with an error in a change of 37% (45% among films), against a bar of 15% and 90% for predicting no change", "least_change_taken_as_resolved": "45%"}, "Tauc gap": {"bar": "missed, with an error in a change of 23%, against a bar of 9% and 39% for predicting no change", "least_change_taken_as_resolved": "26%"}, "mean bond length": {"bar": "missed, with an error in a change of 2.7% among films, against a bar of 2% and 22% for predicting no change", "least_change_taken_as_resolved": "4%"}, "mean coordination number": {"bar": "missed, with an error in a change of 13% (15% among films), against a bar of 10% and 69% for predicting no change", "least_change_taken_as_resolved": "17%"}}}, "atoms_in_the_cell": {"Ca": 15, "N": 30, "O": 28, "Si": 29}, "density_g_per_cm3": 2.802, "youngs_modulus_gpa": 113.302, "mean_coordination": 4.682, "mean_bond_length_angstrom": 2.03, "formation_energy_ev_per_atom": -2.13, "bulk_modulus_gpa": 92.367, "shear_modulus_gpa": 43.727, "failures": [], "structure_from_the_learned_potential": {"cubic_cell_side_angstrom": 11.09, "positions_angstrom": {"Ca": [[1.535, 9.977, 1.635], [10.143, 10.228, 10.215], [0.563, 6.793, 2.65], [7.845, 1.467, 10.305], [3.95, 7.838, 1.767], [6.63, 5.58, 7.452], [2.928, 4.048, 9.941], [4.756, 5.502, 4.165], [5.651, 2.378, 1.797], [10.005, 4.365, 10.183], [10.728, 2.034, 7.656], [1.534, 4.2, 5.229], [9.128, 7.199, 0.368], [8.32, 4.572, 2.287], [5.925, 8.603, 5.454]], "N": [[6.551, 9.282, 1.437], [0.332, 6.429, 9.549], [5.202, 10.042, 7.364], [10.62, 2.994, 5.3], [4.694, 9.302, 10.092], [0.03, 5.872, 6.738], [4.07, 1.22, 6.216], [10.398, 9.117, 3.089], [10.236, 7.131, 4.864], [1.074, 3.363, 0.314], [6.499, 7.726, 8.442], [5.195, 4.419, 10.987], [1.65, 9.383, 9.815], [6.089, 0.462, 0.462], [10.149, 10.664, 5.762], [2.26, 10.483, 7.312], [1.849, 1.268, 9.607], [8.279, 7.252, 2.667], [2.197, 7.395, 5.701], [7.204, 0.183, 5.645], [8.874, 0.146, 0.997], [1.228, 9.967, 4.959], [8.4, 4.979, 5.685], [2.542, 5.555, 7.863], [10.651, 0.679, 3.341], [8.381, 2.438, 4.259], [6.711, 1.153, 8.353], [7.273, 3.814, 9.008], [7.985, 9.794, 7.457], [10.169, 2.752, 2.184]], "O": [[8.688, 7.085, 7.256], [0.057, 10.868, 8.173], [2.337, 8.333, 3.171], [1.087, 4.53, 3.019], [5.613, 7.658, 3.489], [4.73, 6.613, 6.294], [0.355, 0.66, 0.73], [8.943, 8.487, 9.623], [3.769, 5.656, 2.024], [10.436, 5.28, 1.296], [8.521, 2.616, 7.008], [8.208, 8.94, 4.837], [0.204, 8.572, 7.073], [5.716, 2.18, 4.308], [0.456, 3.95, 8.496], [3.82, 9.604, 5.222], [3.771, 10.064, 1.269], [5.961, 6.794, 1.127], [0.246, 8.15, 0.629], [7.053, 0.483, 2.977], [3.776, 3.764, 5.15], [7.978, 5.417, 10.974], [2.674, 7.371, 10.768], [6.037, 4.559, 2.539], [5.912, 3.292, 6.69], [7.442, 3.096, 0.609], [10.228, 1.919, 9.966], [3.693, 8.011, 8.277]], "Si": [[6.89, 4.239, 10.599], [3.775, 10.762, 6.539], [0.585, 10.126, 6.643], [9.241, 8.123, 3.775], [1.639, 10.904, 8.835], [7.012, 2.681, 7.805], [7.293, 10.861, 1.51], [0.293, 3.957, 1.715], [1.015, 7.671, 10.38], [5.267, 8.793, 8.533], [5.196, 10.128, 0.482], [0.479, 7.364, 6.03], [7.105, 1.31, 4.37], [10.098, 2.214, 3.875], [10.137, 1.01, 1.724], [8.552, 10.186, 5.903], [9.485, 6.142, 6.141], [0.861, 5.498, 8.208], [4.745, 2.572, 5.65], [5.195, 5.31, 1.333], [8.939, 3.4, 5.614], [8.088, 8.274, 8.275], [0.683, 1.897, 10.644], [3.273, 6.771, 7.001], [10.828, 10.312, 4.183], [6.715, 7.76, 2.267], [2.456, 8.844, 4.703], [6.669, 10.992, 7.307], [3.173, 8.62, 9.81]]}}, "structure_relaxed_by_dft": {"cubic_cell_side_angstrom": 11.062, "positions_angstrom": {"Ca": [[1.513, 9.936, 1.626], [10.131, 10.187, 10.196], [0.59, 6.761, 2.632], [7.831, 1.473, 10.277], [3.937, 7.821, 1.76], [6.621, 5.589, 7.428], [2.921, 3.817, 9.794], [4.746, 5.499, 4.157], [5.592, 2.376, 1.761], [9.993, 4.363, 10.162], [10.722, 2.036, 7.63], [1.537, 4.211, 5.233], [9.104, 7.188, 0.375], [8.294, 4.548, 2.268], [5.917, 8.584, 5.446]], "N": [[6.525, 9.254, 1.431], [0.328, 6.402, 9.523], [5.18, 10.012, 7.344], [10.588, 3.002, 5.284], [4.686, 9.275, 10.072], [0.038, 5.838, 6.73], [4.047, 1.242, 6.228], [10.375, 9.091, 3.07], [10.214, 7.106, 4.853], [1.097, 3.348, 0.322], [6.484, 7.697, 8.431], [5.17, 4.384, 10.963], [1.647, 9.378, 9.799], [6.073, 0.467, 0.455], [10.124, 10.632, 5.752], [2.252, 10.472, 7.292], [1.861, 1.297, 9.575], [8.253, 7.215, 2.667], [2.208, 7.374, 5.687], [7.18, 0.197, 5.624], [8.857, 0.13, 0.97], [1.223, 9.929, 4.952], [8.364, 4.979, 5.698], [2.559, 5.511, 7.825], [10.607, 0.674, 3.333], [8.347, 2.455, 4.247], [6.672, 1.164, 8.337], [7.261, 3.827, 8.985], [7.948, 9.774, 7.437], [10.147, 2.748, 2.169]], "O": [[8.676, 7.083, 7.245], [0.054, 10.847, 8.164], [2.331, 8.314, 3.155], [1.087, 4.514, 3.026], [5.597, 7.636, 3.495], [4.739, 6.616, 6.282], [0.363, 0.654, 0.725], [8.915, 8.478, 9.613], [3.743, 5.651, 2.048], [10.427, 5.275, 1.287], [8.511, 2.608, 7.005], [8.184, 8.924, 4.813], [0.218, 8.539, 7.068], [5.676, 2.172, 4.284], [0.51, 3.917, 8.499], [3.82, 9.596, 5.202], [3.74, 10.043, 1.26], [5.923, 6.772, 1.126], [0.223, 8.145, 0.615], [7.05, 0.495, 2.956], [3.764, 3.778, 5.145], [7.961, 5.406, 10.964], [2.657, 7.363, 10.762], [6.015, 4.545, 2.534], [5.911, 3.295, 6.657], [7.42, 3.084, 0.612], [10.206, 1.925, 9.944], [3.679, 7.981, 8.264]], "Si": [[6.867, 4.235, 10.577], [3.766, 10.745, 6.527], [0.58, 10.095, 6.631], [9.222, 8.094, 3.759], [1.642, 10.89, 8.817], [6.999, 2.685, 7.789], [7.276, 10.828, 1.498], [0.305, 3.946, 1.709], [1.003, 7.65, 10.346], [5.253, 8.762, 8.516], [5.176, 10.109, 0.482], [0.486, 7.333, 6.018], [7.079, 1.321, 4.345], [10.069, 2.218, 3.863], [10.103, 1.008, 1.712], [8.523, 10.168, 5.89], [9.471, 6.13, 6.137], [0.887, 5.476, 8.198], [4.734, 2.581, 5.633], [5.154, 5.287, 1.326], [8.911, 3.401, 5.607], [8.063, 8.261, 8.261], [0.684, 1.895, 10.625], [3.278, 6.747, 6.986], [10.8, 10.281, 4.174], [6.693, 7.734, 2.263], [2.458, 8.82, 4.691], [6.635, 10.977, 7.287], [3.162, 8.609, 9.802]]}}, "run_times": ["melt and quench on the learned potential PET-MAD-S 1.6 (with VASP's single points, to correct its pressure), 6 runs (100 to 102 atoms): 3,971 to 7,494 s each on 4 vCPUs (AMD EPYC, Intel Xeon).", "r²SCAN+rVV10 relaxation in VASP, 6 runs (100 to 102 atoms): 260 to 2,015 s each on 16 vCPUs (AMD EPYC, Intel Xeon).", "r²SCAN response to a field in VASP, 4 runs (100 to 102 atoms): 1,650 to 2,197 s each on 16 vCPUs (AMD EPYC).", "r²SCAN+rVV10 force constants in VASP, 4 runs (100 to 102 atoms): 516 to 923 s each on 16 vCPUs (AMD EPYC, Intel Xeon).", "r²SCAN+rVV10 elastic constants in VASP, 6 runs (100 to 102 atoms): 835 to 1,345 s each on 16 vCPUs (AMD EPYC, Intel Xeon).", "HSE06 levels in VASP, 4 runs (100 to 102 atoms): 132 to 231 s each on 16 vCPUs (AMD EPYC, Intel Xeon).", "r²SCAN optical spectrum in VASP, 4 runs (100 to 102 atoms): 551 to 714 s each on 16 vCPUs (AMD EPYC, Intel Xeon).", "r²SCAN response to a field in VASP (again, by damped steps, as the Born charges had missed their sum rule) (102 atoms): 3,005 s on 16 vCPUs (AMD EPYC)."]}